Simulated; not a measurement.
{"fragment": "CH3CH2CHC", "formula": "C4H6", "face": "RuAl(100)", "about": "Part of a network of reactions for the thermal atomic layer deposition of RuAl on itself. The slab was cut from the crystal at rev-vdW-DF2's lattice (a = 2.993 Å), and is 8.8 Å thick, with its lowest 57% of atoms held and Al outermost. In rev-vdW-DF2 it had the lowest surface energy of 8 endings of 5 low-index faces that aren't polar, each in its smallest cell, at chemical potentials midway between those of the film's equilibria with its two neighbouring solids. In rev-vdW-DF2's tests of this slab with Cl, CO and an adatom, a finer k-mesh than the energies' moved an energy of adsorption by up to 0.02 eV (0.9%), a wider cell (where the site was the same) by 0.02 eV (0.9%), and more held layers by 0.02 eV (1.2%), where the percentages are of those energies' mean size.", "method": "Plane-wave PAW DFT. rev-vdW-DF2 made the structures and vibrations, from starts that learned potentials proposed, and r²SCAN+rVV10, optB88-vdW and RPBE are single points on those structures. optB88-vdW is close kin to rev-vdW-DF2, so their agreement shows little, and RPBE has no dispersion, so it binds large fragments too weakly. A star marks what is adsorbed. Each fragment is alone in its cell on a clean face, where a film that grows is crowded and rough. Energies are electronic, with no zero-point energy unless they say so. The slab is Al48Ru36, with its lowest 48 atoms held, in a cell of 1.07 nm² by 27.5 Å, with a dipole correction. Its k-mesh is 2×2 shifted for structures and 3×3 for energies, which are extrapolated from a Gaussian smearing of 0.2 eV. Each energy had a search for lower electronic states. rev-vdW-DF2's also tested for a magnet, and the other methods have spin only where it found one. Free molecules and solids were relaxed in rev-vdW-DF2 too, in cells and meshes of their own, and each method has one cutoff for them and the slab. Atoms count as bonded within 1.22 times the sum of their covalent radii plus 0.1 Å, and hollows of different stacking aren't told apart. Wavenumbers are with the slab held still, so by the reduced mass the stretch of a bond to one of its atoms is too low, by up to about half where that atom is much the lighter.", "search": "The learned potential PET-MAD relaxed 112 starts, which were made by docking it at random sites. It then tried 64 changes to the lowest. Another learned potential relaxed 144 more starts. DFT relaxed 5 of the proposed structures.", "known_errors": ["Against 9 binding energies of H, O and small molecules on Ru, Rh and Ir, derived from measurements, the mean absolute error was 0.33 eV (29% of the mean size) in rev-vdW-DF2, 0.49 (43%) in r²SCAN+rVV10, 0.33 (29%) in optB88-vdW and 0.29 (25%) in RPBE. In rev-vdW-DF2, all of them were too strong. RPBE's error is mostly that of NH₃ and two alkanes, which it binds too weakly or not at all. In rev-vdW-DF2, 7 differences between them of over 0.2 eV (0.61 on average) were 25% off, and 100% had the right sign. So rev-vdW-DF2 missed our pass mark (0.2 eV and 25%, with differences under 50% off and 85% right in sign). Trends between faces are barely tested. No measured case had a halogen, a precursor or a large ligand, or was on Mo or a compound.", "A random 75 early fragments were searched again, about three times as hard and from another seed. In rev-vdW-DF2 that found a state over 0.1 eV lower (3% of a mean formation energy) in 6 of them, by at most 0.8 eV. The larger ones among them had had about 50 to 65 starts on PET-MAD, where later ones have 112."], "formation_energy_eV": {"reaction": "4 CH4(g) → CH3CH2CHC* + 5 H2(g)", "rev-vdW-DF2": 4.08, "r²SCAN+rVV10": 4.58, "optB88-vdW": 4.03, "RPBE": 5.12, "range": "1.09 eV, 24% of their mean size (0.55 eV without RPBE)", "signs": "agree"}, "in_rev-vdW-DF2": {"bonded": "C to 2 Al and 1 Ru; C to 1 Al", "bonds_to_the_slab_Å": {"C1–Al(s)": [1.94, 2.15], "C1–Ru(s)": [2.2], "C2–Al(s)": [2.42]}, "own_bonds_Å": {"C1–C2": 1.38, "C2–C4": 1.51, "C4–C7": 1.53}, "bader_charge_e": -1.47, "bader_charges_e": {"C1": -1.22, "C2": -0.23, "C4": 0.06, "C7": 0.03}, "work_function_eV": {"clean": 3.36, "with_it": 3.35}, "d_band_centre_of_the_bonded_atoms_when_clean_eV": -1.24, "largest_move_of_a_slab_atom_Å": 0.18, "wavenumbers_cm-1": "43 60 79 152 189 235 357 423 455 553 738 766 872 998 1040 1091 1230 1262 1291 1357 1415 1443 1445 1451 2764 2895 2927 2957 2990 3007", "poses_and_their_eV_above_it_on_the_structures_mesh": [["C to 2 Al and 1 Ru; C to 1 Al", 0.0], ["C to 2 Al and 1 Ru; C to 1 Al", 0.02], ["C to 2 Al", 0.22]], "structure_Å": "C1 0.00 0.00 0.98; C2 -0.41 -0.71 2.08; H3 -0.39 -1.83 2.11; C4 -0.78 -0.11 3.42; H5 0.02 -0.33 4.15; H6 -0.82 0.98 3.31; C7 -2.11 -0.65 3.95; H8 -2.94 -0.40 3.27; H9 -2.08 -1.75 4.05; H10 -2.34 -0.23 4.94; Ru(s) 0.35 -0.42 -1.15; Al(s) -1.77 -0.85 0.09; Al(s) -0.06 1.76 0.15"}, "run_times": ["a search for a fragment's poses with the learned potential PET-MAD (94 atoms): 515 s on 16 vCPUs (AMD EPYC).", "relaxations with a learned potential, and not DFT (94 atoms): 21 s on one shared H100.", "rev-vdW-DF2 relaxation of a slab, 6 runs (84 to 94 atoms): 28 to 293 s each on 16 vCPUs (AMD EPYC).", "rev-vdW-DF2 single point on a slab, with a search for lower electronic states, 3 runs (84 to 94 atoms): 16 to 320 s each on 16 vCPUs (AMD EPYC).", "r²SCAN+rVV10 single point on a slab, with a search for lower electronic states, 2 runs (84 to 94 atoms): 105 to 181 s each on 16 vCPUs (AMD EPYC).", "optB88-vdW single point on a slab, with a search for lower electronic states, 2 runs (84 to 94 atoms): 30 to 59 s each on 16 vCPUs (AMD EPYC).", "RPBE single point on a slab, with a search for lower electronic states, 2 runs (84 to 94 atoms): 25 to 48 s each on 16 vCPUs (AMD EPYC).", "rev-vdW-DF2 force constants of an adsorbate by finite differences in the DFT code, 2 runs (94 atoms): 475 to 680 s each on 16 vCPUs (AMD EPYC)."]}